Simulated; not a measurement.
{"formula": "Sr5Mn5O13", "space_group": "P4/m", "property": "lattice thermal conductivity", "of": {"temperature_K": 300}, "method": {"name": "the phonons' Boltzmann equation with three-phonon, four-phonon and isotope scattering but none by spins, and wave-like tunnelling between branches, on forces from r²SCAN+U", "program": "The DFT code, phono3py 4.13 and FourPhonon 1.3, with our own scripts for the force constants", "known_error": "In our test of r²SCAN near 300 K on 44 crystals that are bonded in three dimensions, it lay typically 13% above single crystals' measured values and 50% above polycrystals', and one in ten was off by a factor of 2. None of those was a metal or a magnet, or held hydrogen."}, "notes": ["The conductivity is a mean over directions, for the perfect lattice as it is at 0 K, whether or not that survives to this temperature.", "The force constants were fitted to the forces in 32 randomly displaced supercells, with Born charges found by perturbation theory with PBEsol+U, on the crystal as relaxed in that, with a U of 3.9 eV on Mn.", "The strongest bonds set the cubic forces' share, which says little of a loosely held atom.", "The carriers' medians are weighted by the heat that each mode carries, and that of the free path needn't be the product of the other two. These medians follow whichever modes still carry the heat, so more scattering can raise them.", "Branches are counted from the lowest at each wavevector.", "The phonons' mesh has 275 wavevectors, and a listed mode's share of the heat is that of all its equivalent wavevectors together. The modes nearest Γ also stand for the longer waves that the mesh misses, so their shares, and those of the lowest frequencies, depend on the mesh.", "Tunnelling between branches is in the conductivity, and is left out of the shares of the heat and of the medians.", "The grains' walls are taken to scatter every phonon. The values by axis within one grain have the bulk crystal's tunnelling.", "An element's sites are numbered in the order in which the structure lists them.", "The heat capacity and the diffusivity too are the vibrations' alone.", "Wavevectors q are in the reciprocal axes of the conventional cell.", "The remaining notes are on the crystal's structure and ground state.", "In our tests on oxides, the gap in r²SCAN with a U missed measured ones by 0.5 eV on average, and was about as often too wide as too narrow.", "r²SCAN+U can choose the wrong magnetic order, or give one to a crystal that really has none."], "values": {"conductivity_W_per_m_K": 4.1, "conductivity_by_axis_W_per_m_K": {"a": 3.6, "b": 3.6, "c": 5.2}, "isotopically_pure_conductivity_W_per_m_K": 4.1, "conductivity_in_100_nm_grains_W_per_m_K": 3.1, "conductivity_by_axis_within_one_100_nm_grain_W_per_m_K": {"a": 2.6, "b": 2.6, "c": 4.1}, "frequency_below_which_heat_is_carried_in_100_nm_grains_cm-1": {"50%": 75, "90%": 303}, "percent_of_heat_by_the_lowest_three_branches_in_100_nm_grains": 58, "lattice_thermal_diffusivity_mm2_per_s": 1.5, "isochoric_heat_capacity_MJ_per_m3_K": 2.73, "heat_carriers": {"median_free_path_nm": 30, "median_speed_km_per_s": 3.5, "median_lifetime_ps": 8.3, "percent_of_heat_capacity_that_carries_half_the_heat": 0.48}, "frequency_below_which_heat_is_carried_cm-1": {"50%": 69, "90%": 263}, "percent_of_heat_by_frequency_cm-1": {"0 to 50": 34, "50 to 100": 36, "100 to 150": 9, "150 to 200": 4, "200 to 250": 6, "250 to 300": 4, "300 to 350": 2, "350 to 400": 2, "over 400": 4}, "percent_of_heat_by_branch": {"1": 22, "2": 23, "3": 23, "4": 2, "5": 1, "6": 1, "7 to 69": 28}, "modes_that_carry_the_most_heat": [{"branch": 3, "at": "q = (1/5, 0, 0)", "equivalent_wavevectors": 4, "frequency_cm-1": 48, "speed_km_per_s": 6.1, "lifetime_ps": 18, "percent_of_heat": 7.1}, {"branch": 3, "at": "q = (1/5, 0, 1/11)", "equivalent_wavevectors": 8, "frequency_cm-1": 74, "speed_km_per_s": 5.9, "lifetime_ps": 8.6, "percent_of_heat": 5.6}, {"branch": 1, "at": "q = (1/5, 0, 0)", "equivalent_wavevectors": 4, "frequency_cm-1": 31, "speed_km_per_s": 4.1, "lifetime_ps": 29, "percent_of_heat": 5.3}, {"branch": 2, "at": "q = (1/5, 0, 1/11)", "equivalent_wavevectors": 8, "frequency_cm-1": 45, "speed_km_per_s": 3.9, "lifetime_ps": 14, "percent_of_heat": 4.1}, {"branch": 2, "at": "q = (1/5, 0, 0)", "equivalent_wavevectors": 4, "frequency_cm-1": 33, "speed_km_per_s": 4.1, "lifetime_ps": 22, "percent_of_heat": 4.0}, {"branch": 3, "at": "q = (0, 0, 1/11)", "equivalent_wavevectors": 2, "frequency_cm-1": 56, "speed_km_per_s": 6.6, "lifetime_ps": 15, "percent_of_heat": 3.8}, {"branch": 3, "at": "q = (1/5, 1/5, 0)", "equivalent_wavevectors": 4, "frequency_cm-1": 70, "speed_km_per_s": 5.8, "lifetime_ps": 11, "percent_of_heat": 3.4}, {"branch": 1, "at": "q = (1/5, 0, 1/11)", "equivalent_wavevectors": 8, "frequency_cm-1": 42, "speed_km_per_s": 3.5, "lifetime_ps": 13, "percent_of_heat": 3.1}], "heat_capacity_weighted_anharmonic_linewidth_percent_of_frequency": 2.2, "cubic_forces_at_classical_thermal_displacements_percent_of_harmonic": 16, "four_phonon_percent_of_heat_carrying_phonons_scattering": 6, "tunnelling_percent_of_conductivity": 14}, "structure": {"cell": {"a": 8.622, "c": 3.812}, "sites": [["Sr", "1a", 0, 0, 0], ["Sr", "4j", 0.2177, 0.3846, 0], ["Mn", "1d", 0.5, 0.5, 0.5], ["Mn", "4k", 0.0985, 0.6942, 0.5], ["O", "1c", 0.5, 0.5, 0], ["O", "4j", 0.0877, 0.6677, 0], ["O", "4k", 0.0981, 0.2136, 0.5], ["O", "4k", 0.2901, 0.5728, 0.5]], "relaxed_in": "r²SCAN+U (U = 1.7 eV on Mn)", "starting_structure": "a measured one from the Crystallography Open Database"}, "ground_state": {"method": "r²SCAN+U", "program": "dft", "energy_above_hull_meV_per_atom": 4, "magnetic_order": "antiferromagnetic"}, "notes_on_the_results": {"notes": ["The forces are those of the antiferromagnetic state that was calculated, at 0 K. Its spins or orbitals then have less symmetry than the crystal, so the fit averages the force constants over their domains, and misses the harmonic forces by 1.2%. Heat that the spins carry is left out, and so is their scattering of phonons. That scattering would lower the lattice's part, above all where the spins are disordered. In our test at 300 K, MnF₂, MnO and MnTe, and NiO and Fe₂O₃ with a U, came out at 0.7 to 1.4 times their measured conductivities, but Cr₂O₃ at 3.4 times.", "The conductivity would be 6% higher without four-phonon scattering, and unchanged in the relaxation-time approximation.", "Our own correction for the longest sound waves, which phono3py's mesh samples poorly, gives 16% of the conductivity.", "Tunnelling isn't calculated again for the mean values without four-phonon scattering, with one isotope of each element and in grains, but is held at 0.57 W/(m K).", "By the fitted force constants, the lowest optical mode at Γ is 95 cm⁻¹, moving the atoms mostly along c, with 97% of its kinetic energy on Sr (88% on Sr1); and the lowest mode of the waves that double the cell, at X, is 67 cm⁻¹, moving the atoms mostly perpendicular to c, with 55% of its kinetic energy on Sr (55% on Sr2), 25% on Mn (17% on Mn2) and 20% on O.", "A separate calculation of its harmonic spectrum, by frozen waves, found no imaginary mode at its own wavevectors."]}, "run_times": {"this_property": ["Drawing of randomly displaced supercells: 3 s on 4 vCPUs (AMD EPYC).", "r²SCAN+U single point, 36 runs (spin-polarised): from 70 s (138 atoms, 4 k-points) to 12 min (230 atoms, 9 k-points) on 16 vCPUs (AMD EPYC), summing to 2.1 h.", "PBEsol+U single point, 4 runs (46 atoms, spin-polarised): from 14 s (18 k-points) to 43 s (128 k-points) on 16 vCPUs (AMD EPYC), summing to 1.7 min.", "PBEsol+U search for the lowest filling of the orbitals (46 atoms, 9 k-points, spin-polarised, light settings): 18 s on 4 vCPUs (AMD EPYC).", "PBEsol+U relaxation (46 atoms, 32 k-points, spin-polarised, 6 steps): 49 s on 16 vCPUs (AMD EPYC).", "PBEsol+U single point with band energies, 2 runs (46 atoms, 75 k-points, spin-polarised): 73 s (bands at 29 k-points) and 78 s (bands at 48 k-points) on 16 vCPUs (AMD EPYC).", "PBEsol+U DFPT permittivity and Born charges with their ground state (46 atoms, 45 k-points, 128-point k-mesh for the field's response in a reduced basis, spin-polarised): 21 min on 32 vCPUs (Intel Xeon).", "phono3py and FourPhonon, phonon Boltzmann transport with three-phonon scattering and randomly sampled four-phonon processes, after a fit of force constants to given forces (23 atoms, 275 three-phonon q-points): 4.6 min on 16 vCPUs (Intel Xeon).", "Together these used 47 vCPU-hours."]}}